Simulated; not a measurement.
{"formula": "InTaI6", "space_group": "C2/m", "property": "electric field gradients and quadrupole couplings", "method": {"name": "r²SCAN+rVV10", "program": "dft", "known_error": "In our tests on 74 crystals, 83 quadrupole couplings of various elements lay typically 10% from the measured ones, and within 25% four times in five, though small ones can be far off."}, "notes": ["The gradients are for atoms at rest. Vzz is the tensor's principal value of largest size. A coupling is the size of eQVzz/h, for the isotope's tabulated quadrupole moment Q (Stone, IAEA, INDC(NDS)-0833, 2021). A site's number counts its element's sites in the structure's order.", "Spin–orbit coupling is left out, which can move the gradients at and beside In, Ta and I. In our tests it moved some heavy elements' by next to nothing, and Bi's in Bi₂Se₃ by over half."], "caution": "Some of these results are doubtful; see the notes after them.", "values": {"sites": {"In": {"Vzz_1e21_V_per_m2": 8.93, "asymmetry": 0.5, "isotope": "115In", "quadrupole_coupling_size_MHz": 167, "highest_NQR_line_MHz": 27.2}, "Ta": {"Vzz_1e21_V_per_m2": 11.3, "asymmetry": 0.04, "isotope": "181Ta", "quadrupole_coupling_size_MHz": 869, "highest_NQR_line_MHz": 186}, "I1": {"Vzz_1e21_V_per_m2": 39.2, "asymmetry": 0.01, "Vzz_axis": "towards a neighbouring Ta", "isotope": "127I", "quadrupole_coupling_size_MHz": 653, "highest_NQR_line_MHz": 196}, "I2": {"Vzz_1e21_V_per_m2": -26.8, "asymmetry": 0.72, "Vzz_axis": "at 89° to its shortest bond (to Ta)", "isotope": "127I", "quadrupole_coupling_size_MHz": 445, "highest_NQR_line_MHz": 123}}}, "structure": {"cell": {"a": 7.529, "b": 12.04, "c": 7.398, "beta": 107.72}, "sites": [["In", "2a", 0, 0, 0], ["Ta", "2d", 0, 0.5, 0.5], ["I", "4i", 0.2621, 0, 0.7172], ["I", "8j", 0.213, 0.3374, 0.7299]], "relaxed_in": "r²SCAN+rVV10", "starting_structure": "a calculated one from the Alexandria database"}, "ground_state": {"method": "r²SCAN+rVV10", "program": "dft", "energy_above_hull_meV_per_atom": 78, "magnetic_order": "none"}, "notes_on_the_results": {"notes": ["By Löwdin's projections, I1's p orbital along the axis of Vzz holds 1.56 electrons, and the two across it 1.83 each on average; I2's p orbital along the axis of Vzz holds 1.84 electrons, and the two across it 1.65 each on average. These counts move charge from anions to cations, so they compare only between sites with like neighbours, and to about 0.03 electron. In our tests such counts followed large changes of a gradient, but not always those of about 10%.", "At In and Ta, a coarser mesh of k-points may change the gradient by up to a quarter, or by 0.04 × 10²¹ V/m² where it is small.", "The remaining notes are on the crystal's structure and ground state.", "The ground state's bands, in r²SCAN+rVV10, touch or overlap only slightly, and that functional can close a real gap.", "Spin–orbit coupling takes the ground state's density of states at the Fermi level from 0.04 to 0.06 per eV per atom."]}, "run_times": {"this_property": ["r²SCAN+rVV10 single point with electric field gradients, 2 runs (8 atoms): 27 s (648 k-points) and 55 s (1,452 k-points) on 16 vCPUs (Intel Xeon).", "r²SCAN+rVV10 single point (8 atoms, 256 k-points): 27 s on 16 vCPUs (Intel Xeon).", "Together these used 29 vCPU-minutes."]}}